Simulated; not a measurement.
{"formula": "FrMn(HSO4)(SO4)·2H2O", "space_group": "P1", "property": "electric field gradients and quadrupole couplings", "method": {"name": "r²SCAN+U (U = 1.7 eV on Mn)", "program": "dft", "known_error": "In our tests on 74 crystals, none a known magnet or with a U, 83 quadrupole couplings lay typically 10% from the measured ones, but small ones can be far off, and in four salts with nearly degenerate d orbitals Fe's Mössbauer splittings were mostly 1.6 to 3 times too large."}, "notes": ["The gradients are for atoms at rest. Vzz is the tensor's principal value of largest size. A coupling is the size of eQVzz/h, for the isotope's tabulated quadrupole moment Q (Stone, IAEA, INDC(NDS)-0833, 2021). A site's number counts its element's sites in the structure's order.", "We haven't compared a gradient at Fr with measurement, so the known error doesn't cover it.", "The gradients are those of the magnetic state, whose order, uneven filling of the orbitals or slight distortion can give a site a gradient or an asymmetry that the structure's symmetry forbids. Where it makes a site's atoms differ, the largest is given. An NQR line leaves out the hyperfine field of that order, which would split it.", "Our tests had no ²H. Where water or a CH₃, NH₃ or NH₄ group turns, a measured coupling is an average, and can be far smaller.", "The values leave out spin–orbit coupling.", "The remaining notes are on the crystal's structure and ground state.", "Nearly all the compounds of Fr from which the hull is built are copies of like elements' compounds, so a missing competing phase is likelier than usual.", "In our tests on oxides of divalent Mn or Ni, the gap in r²SCAN with a U was mostly too narrow, by up to 1.8 eV.", "r²SCAN+U can choose the wrong magnetic order, or give one to a crystal that really has none."], "caution": "Some of these results are doubtful; see the notes after them.", "structure": {"cell": {"a": 4.966, "b": 5.921, "c": 8.489, "alpha": 102.37, "beta": 91.79, "gamma": 92.97}, "sites": [["Fr", "1a", 0.0016, 0.0223, 0.0102], ["Mn", "1a", -0.0233, 0.9666, 0.5168], ["H", "1a", -0.0623, 0.5837, 0.6559], ["H", "1a", 0.2522, 0.6217, 0.6421], ["H", "1a", 0.4991, 0.5431, 0.0204], ["H", "1a", 0.7284, 0.3254, 0.4268], ["H", "1a", 1.0181, 0.3453, 0.3661], ["S", "1a", 0.4453, 0.686, 0.2773], ["S", "1a", 0.5001, 0.2658, 0.7336], ["O", "1a", 0.0827, 0.6984, 0.6478], ["O", "1a", 0.2941, 0.8875, 0.3447], ["O", "1a", 0.3102, 0.4639, 0.2809], ["O", "1a", 0.2054, 0.2176, 0.6994], ["O", "1a", 0.4658, 0.701, 0.0957], ["O", "1a", 0.5513, 0.3236, 0.9122], ["O", "1a", 0.7219, 0.7067, 0.3463], ["O", "1a", 0.5905, 0.4624, 0.6626], ["O", "1a", 0.6424, 0.0549, 0.6682], ["O", "1a", 0.8759, 0.2339, 0.3831]], "relaxed_in": "r²SCAN+U (U = 1.7 eV on Mn)", "starting_structure": "a guess, made by putting other elements into another crystal's structure, with its cell estimated from like compounds, by learned potentials and a fit to DFT's volumes"}, "values": {"sites": {"Fr": {"Vzz_1e21_V_per_m2": 13.3, "asymmetry": 0.96}, "Mn": {"Vzz_1e21_V_per_m2": 1.24, "asymmetry": 0.47, "Vzz_axis": "at 38° to its shortest bond (to O)", "isotope": "55Mn", "quadrupole_coupling_size_MHz": 9.91, "highest_NQR_line_MHz": 2.86}, "H1": {"Vzz_1e21_V_per_m2": 3.52, "asymmetry": 0.11, "isotope": "2H", "quadrupole_coupling_size_MHz": 0.243, "highest_NQR_line_MHz": 0.189}, "H2": {"Vzz_1e21_V_per_m2": 3.71, "asymmetry": 0.11, "isotope": "2H", "quadrupole_coupling_size_MHz": 0.256, "highest_NQR_line_MHz": 0.2}, "H3": {"Vzz_1e21_V_per_m2": 1.78, "asymmetry": 0.22, "isotope": "2H", "quadrupole_coupling_size_MHz": 0.123, "highest_NQR_line_MHz": 0.099}, "H4": {"Vzz_1e21_V_per_m2": 3.98, "asymmetry": 0.12, "isotope": "2H", "quadrupole_coupling_size_MHz": 0.275, "highest_NQR_line_MHz": 0.215}, "H5": {"Vzz_1e21_V_per_m2": 3.59, "asymmetry": 0.12, "isotope": "2H", "quadrupole_coupling_size_MHz": 0.248, "highest_NQR_line_MHz": 0.193}, "S1": {"Vzz_1e21_V_per_m2": 4.49, "asymmetry": 0.33, "isotope": "33S", "quadrupole_coupling_size_MHz": 7.54, "highest_NQR_line_MHz": 3.84}, "S2": {"Vzz_1e21_V_per_m2": -0.67, "asymmetry": 0.35, "isotope": "33S", "quadrupole_coupling_size_MHz": 1.12, "highest_NQR_line_MHz": 0.574}, "O1": {"Vzz_1e21_V_per_m2": -14.1, "asymmetry": 0.76, "isotope": "17O", "quadrupole_coupling_size_MHz": 8.72, "highest_NQR_line_MHz": 2.4}, "O2": {"Vzz_1e21_V_per_m2": 13.8, "asymmetry": 0.19, "isotope": "17O", "quadrupole_coupling_size_MHz": 8.53, "highest_NQR_line_MHz": 2.54}, "O3": {"Vzz_1e21_V_per_m2": 13.1, "asymmetry": 0.15, "isotope": "17O", "quadrupole_coupling_size_MHz": 8.1, "highest_NQR_line_MHz": 2.42}, "O4": {"Vzz_1e21_V_per_m2": 13.7, "asymmetry": 0.15, "isotope": "17O", "quadrupole_coupling_size_MHz": 8.47, "highest_NQR_line_MHz": 2.53}, "O5": {"Vzz_1e21_V_per_m2": 14.7, "asymmetry": 0.74, "isotope": "17O", "quadrupole_coupling_size_MHz": 9.07, "highest_NQR_line_MHz": 2.5}, "O6": {"Vzz_1e21_V_per_m2": 13.9, "asymmetry": 0.15, "isotope": "17O", "quadrupole_coupling_size_MHz": 8.58, "highest_NQR_line_MHz": 2.56}, "O7": {"Vzz_1e21_V_per_m2": 13.7, "asymmetry": 0.09, "isotope": "17O", "quadrupole_coupling_size_MHz": 8.46, "highest_NQR_line_MHz": 2.54}, "O8": {"Vzz_1e21_V_per_m2": 13.1, "asymmetry": 0.08, "isotope": "17O", "quadrupole_coupling_size_MHz": 8.14, "highest_NQR_line_MHz": 2.44}, "O9": {"Vzz_1e21_V_per_m2": 14.0, "asymmetry": 0.11, "isotope": "17O", "quadrupole_coupling_size_MHz": 8.68, "highest_NQR_line_MHz": 2.6}, "O10": {"Vzz_1e21_V_per_m2": -14.2, "asymmetry": 0.75, "isotope": "17O", "quadrupole_coupling_size_MHz": 8.76, "highest_NQR_line_MHz": 2.41}}}, "ground_state": {"method": "r²SCAN+U", "program": "dft", "energy_above_hull_meV_per_atom": 4, "magnetic_order": "ferromagnetic", "kind_of_order_is_decided_in_this_method": false}, "notes_on_the_results": {"notes": ["By Löwdin's projections, Mn's d orbitals hold 5.18 electrons, and dxy + dx²−y² − (dxz + dyz)/2 − dz² is +0.01, with z along the axis of Vzz. These counts move charge from anions to cations, so they compare only between sites with like neighbours, and to about 0.03 electron. A positive imbalance makes Vzz more positive, but uneven p orbitals, which aren't counted, often outweigh it.", "Where the asymmetry is near 1, Vzz's sign and axis say little.", "The remaining notes are on the crystal's structure and ground state.", "The crystal's relaxation moved far from the starting structure.", "The magnetic order is undecided, since the lowest states are too close to rank with confidence.", "The gap depends on the order: in r²SCAN+U and on the same k-points, another state, with opposed spins and no net moment, has a gap that is 0.20 eV wider."]}, "run_times": {"this_property": ["r²SCAN+U single point with electric field gradients (19 atoms, 192 k-points, spin-polarised): 51 s on 16 vCPUs (AMD EPYC).", "r²SCAN+U single point (19 atoms, 192 k-points, spin-polarised): 94 s on 16 vCPUs (Intel Xeon).", "Together these used 39 vCPU-minutes."]}}